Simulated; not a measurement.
{"material": "amorphous In₁₂Se₈₈", "family": "selector and phase-change alloys", "design": {"base": "Se", "second": "In", "second_percent": 12, "third": null, "third_percent": 0, "fourth": null, "fourth_percent": 0}, "nominal_atomic_percent": {"In": 12.0, "Se": 88.0}, "method": "One cell of this glass. A learned potential (a NEP) made a melt of about 100 atoms at 1400 K. The DFT code then cooled it on r²SCAN+rVV10's own forces, from 1200 to 300 K at 14 K/ps under 0.3 GPa, at Γ, with large-core PAW datasets, a cutoff of 300 eV, a smearing of 0.15 eV, steps of 10 fs and a loose convergence of the electrons. It then relaxed the atoms and the volume at 0 K, with its usual datasets. One cell's values scatter about the glass's. The load was chosen to bring six trial glasses near their measured densities when a learned potential cooled them. So fast a quench leaves more disorder than a real glass has, and the composition may really crystallise or unmix. The DFT code calculated the cells in r²SCAN+rVV10 at Γ, without spin. A cell counts as relaxed if no force is over 0.15 eV/Å. A learned potential proposes how the ions follow a strain or a field, and directions in which it slides are pinned. That can leave one cell's modulus a fifth too high. The moduli are Voigt's averages, an upper bound. Neighbours are counted within 0.4 Å of the sum of their covalent radii but not across four-membered rings, and their means are over the atoms. The mean bond length averages each kind of bond's median. The formation energy is from the elements' crystals, in the same build and at the same cutoff but on their own k-meshes, with no correction. The electrons' responses are plain r²SCAN's. ε∞ and the Born charges are by perturbation theory, on a shifted 2×2×2 mesh. The spectrum is the DFT code's, of independent electrons on a 2×2×2 mesh, with the empty bands raised by HSE06's shift. Tauc's line is fitted where α is 100,000 to 400,000 per cm. The index is at 1550 nm, from that spectrum alone. The index leaves out the defects' absorption, below the Tauc gap or under 0.25 eV in r²SCAN. From that cut up to the foot of the range of Tauc's fit, or to 0.2 eV above the cut if that is higher, ε₂ is capped by a curve of Tauc's form, (1 − cut/E)², which is scaled to meet the spectrum there, so that ε₂ falls to zero with no step. That shape is a choice. The cut, and the share of ε₂ that the cap keeps, are the whole glass's. A nearly gapless cell's index can be a fifth from the others'. In plain r²SCAN this cell's gap is 1.07 eV at Γ, but 0.97 eV on the spectrum's mesh, so a gap at Γ overstates its band gap.", "check_against_measurements": "None of these values has been checked against measurements.", "atoms_in_the_cell": {"In": 12, "Se": 88}, "density_g_per_cm3": 4.571, "youngs_modulus_gpa": null, "mean_coordination": 2.5, "mean_bond_length_angstrom": 2.496, "formation_energy_ev_per_atom": -0.092, "static_dielectric_constant": 11.402, "refractive_index": 2.759, "tauc_gap_ev": 1.303, "bulk_modulus_gpa": null, "shear_modulus_gpa": null, "electronic_dielectric_constant": 7.796, "hse06_gap_between_levels_at_gamma_ev": 1.567, "failures": [], "structure_relaxed_by_dft": {"cubic_cell_side_angstrom": 14.463, "positions_angstrom": {"In": [[9.155, 0.747, 2.668], [7.971, 5.936, 10.498], [0.755, 0.69, 6.02], [6.481, 13.127, 12.664], [7.99, 8.114, 6.866], [5.156, 1.085, 1.784], [4.35, 6.234, 8.682], [4.019, 7.308, 12.39], [5.401, 10.735, 9.06], [7.196, 3.572, 0.454], [1.98, 9.458, 9.724], [8.415, 10.211, 11.389]], "Se": [[10.389, 2.007, 10.536], [0.702, 11.549, 8.968], [10.061, 12.294, 7.461], [13.137, 11.395, 12.211], [11.696, 13.205, 11.698], [4.48, 7.18, 0.447], [12.24, 13.065, 6.858], [9.343, 10.628, 2.505], [7.007, 0.669, 11.168], [0.589, 7.371, 10.464], [13.087, 9.287, 5.348], [11.143, 13.556, 2.636], [8.867, 8.303, 3.024], [5.08, 7.394, 4.831], [2.399, 5.887, 10.842], [3.813, 8.908, 8.001], [3.271, 0.905, 4.825], [11.411, 13.335, 0.329], [14.19, 2.835, 4.838], [6.85, 7.243, 0.373], [3.878, 12.843, 8.86], [12.622, 10.343, 1.773], [5.338, 11.267, 5.861], [2.594, 1.98, 12.007], [7.879, 13.799, 4.83], [1.039, 8.79, 13.35], [5.416, 14.326, 7.867], [5.828, 10.762, 11.693], [0.15, 12.997, 4.762], [4.982, 13.142, 0.459], [11.65, 2.804, 1.751], [1.033, 4.113, 1.545], [7.762, 1.012, 0.486], [10.884, 4.188, 5.741], [6.272, 6.088, 6.568], [9.914, 8.1, 5.086], [6.151, 1.931, 4.162], [12.441, 0.868, 7.352], [11.475, 7.86, 11.299], [2.946, 9.783, 12.234], [8.663, 11.833, 13.651], [7.875, 10.145, 8.563], [0.617, 5.029, 13.999], [13.461, 0.195, 14.335], [10.914, 2.262, 12.782], [13.348, 10.504, 10.068], [10.037, 4.419, 13.167], [1.614, 9.475, 1.058], [9.296, 11.894, 5.252], [6.346, 9.34, 4.699], [7.531, 11.344, 1.264], [7.505, 5.596, 1.933], [5.917, 7.478, 10.583], [7.314, 4.088, 8.678], [0.305, 11.349, 1.442], [12.593, 5.674, 5.701], [13.878, 2.915, 10.638], [9.703, 6.504, 8.438], [2.456, 5.787, 6.758], [2.742, 13.331, 14.134], [5.836, 12.716, 4.143], [0.86, 4.584, 7.996], [2.641, 0.557, 2.597], [1.834, 1.168, 8.337], [9.296, 7.809, 12.202], [11.918, 3.568, 9.562], [0.831, 8.705, 5.9], [12.035, 2.017, 5.105], [7.364, 14.024, 9.126], [7.824, 3.979, 12.385], [4.57, 3.087, 12.506], [2.041, 5.769, 2.982], [12.957, 8.487, 3.123], [12.71, 5.886, 14.328], [2.976, 3.389, 5.554], [2.093, 9.957, 4.384], [2.325, 12.105, 5.226], [5.086, 3.743, 9.3], [3.04, 14.108, 11.948], [13.519, 6.054, 7.898], [13.64, 1.399, 1.791], [4.514, 3.343, 0.453], [3.878, 4.488, 3.665], [8.295, 2.9, 3.845], [9.931, 12.243, 10.483], [0.043, 0.795, 9.789], [12.237, 5.106, 1.954], [11.058, 8.338, 9.049]]}}, "notes_on_the_results": {"why_null": "Values of youngs_modulus_gpa, bulk_modulus_gpa and shear_modulus_gpa that aren't known to be sound are left out."}, "run_times": ["melt and quench on a learned NEP in LAMMPS, and an anneal on PET-MAD-S 1.6, of which only 4 hot melts are used here, 6 runs (100 atoms): 1,015 to 1,211 s each on 4 vCPUs (AMD EPYC).", "r²SCAN+rVV10 dynamics in the DFT code, for one of a quench's four stages, 16 runs (100 atoms): 167 to 252 s each on one H100.", "r²SCAN+rVV10 relaxation, 4 runs (100 atoms): 157 to 282 s each on 8 vCPUs (AMD EPYC, Intel Xeon).", "r²SCAN optical spectrum and HSE06 levels in the DFT code, 4 runs (100 atoms): 115 to 415 s each on 16 vCPUs (AMD EPYC, Intel Xeon).", "r²SCAN+rVV10 elastic constants in the DFT code, with the ions' moves proposed by the learned potential PET-MAD-S 1.6, 4 runs (100 atoms): 204 to 325 s each on 16 vCPUs (AMD EPYC, Intel Xeon).", "r²SCAN response to a field in the DFT code, 3 runs (100 atoms): 20 to 25 s each on one H100.", "r²SCAN+rVV10 force constants in the DFT code, along moves proposed by the learned potential PET-MAD-S 1.6, 3 runs (100 atoms): 130 to 229 s each on 16 vCPUs (AMD EPYC, Intel Xeon)."]}